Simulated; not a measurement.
{"property": "XPS core-level shifts at a defect", "host": "quartz-type GeO₂", "formula": "GeO2", "space_group": "P3_121", "defect": "Y on a site of Ge", "symbol": "Y_Ge(-1)", "charge": -1, "series": ["Core-level shifts of the host's atoms around a guest on a site of Ge in quartz-type GeO₂"], "method": "Every value is calculated by DFT, and not measured, in the plane-wave PAW program VASP 6.6.1. The cell has 126 sites, on a lattice from r²SCAN in our DFT code, with one mean-value k-point, a cutoff of 410 eV, a finer grid for the density than usual and the PAW files Ge_d_GW, O and Y_sv. The start is the lowest state of this charge in an earlier search of many sites, shapes and spins, in r²SCAN and HSE06. Its relaxation is in the meta-GGA r²SCAN, as a closed shell. That state's bonds, charges and core levels are used to choose at most three atoms, within 5.5 Å of the defect. On that structure, r²SCAN, the screened hybrid HSE06 and the GGA PBEsol give each one's binding energy as the difference of two total energies (ΔSCF), without and with a whole core hole. Its electron leaves the cell, the valence electrons relax, and the atoms and the other core electrons are held. The hole has no spin, and there is no spin–orbit coupling. Such an energy holds a constant of the PAW file, so only its shift is given, from a reference in the same supercell. Our own code aligns each cell with the perfect one by its far atoms' core levels, and takes out the potential of a charged defect's images, as Kumagai and Oba's point charges (Phys. Rev. B 89, 195205) in the crystal's calculated static permittivity. Bader charges are from critic2, with the smooth valence density summed in the whole density's basins, so they can differ from all-electron ones. The warm-ups start from neutral atoms' density, which in a charged cell draws a harmless warning from VASP's mixer (BRMIX).", "definitions": "A positive shift is to a higher binding energy. It's that between two peaks of one sample, with one Fermi level, in the limit of few defects. A defect that moves the Fermi level also moves all the peaks together, which isn't counted. A charged defect's own potential is counted, with no screening by free carriers or by a nearby defect of the other sign. The initial-state part is from the Kohn–Sham core level in the ground state, and the screening part is the rest, which is negative where the electrons screen the hole better than at the reference. The final state is the one that an SCF with a closed shell reached, and there are no satellites, widths or intensities. Few atoms lie beside a dilute defect, so a shift doesn't show that its peak could be seen. A small v is a vacancy.", "lab_check": "This method missed its lab check, whose mark was a mean miss of 25%. On 36 shifts of a host's atom with one or two known bonds changed, r²SCAN's mean miss was 0.63 eV, or 56% of the measured shifts' mean size (59% in HSE06 and 52% in PBEsol). Of the 34 that were measured at 0.3 eV or more, it gave 33 the right sign and 1 almost no shift, but it gave the smaller shift of Si–H in silicon the wrong sign. All are lines of O, C, Si, Ge or As, so no metal's line was checked, and none was measured at a lone defect in a bulk crystal. They are of the same bond at a surface, at an interface or in a film, where its strain, screening and charge differ. Our shift was too large in 13 of the 14 where our defect was charged (mostly O–H), and too small in 15 of the 22 where it was neutral. On 6 shifts between two forms of a guest, mostly in heavily doped or implanted samples, r²SCAN's mean miss was 2.55 eV (89%), with every sign right. Most of that miss is from two shifts in SiO₂ between forms of opposite charge, which it made about 2.5 times too large.", "known_error": "In our tests in r²SCAN, a cell about twice as large moved 35 shifts at 16 charged defects by a mean 0.02 eV (1.5% of their mean size) and at most 0.08, and 12 shifts at 6 neutral ones by a mean 0.04 eV (6%) and at most 0.15, at a deep defect in silicon. A cutoff of 600 eV with harder PAW files for the light elements moved 20 shifts by a mean 0.01 eV (0.7%). Like atoms' core levels in the perfect cells differ by up to 0.04 eV, and mostly by under 0.01, so a shift of under 0.1 eV means little. Searching 61 defects again, with three times the random moves, found a lower state at 7 of their 183 stable charges (4%).", "notes": ["Y's own line isn't given, as this defect is the reference for Y's other forms in this crystal."], "lines": [{"line": "O 1s", "atom": "O4", "which": "the O whose bonds the defect changes most, or one of several such, which is on or near a site of its own, 2.1 Å from the nearest part of the defect", "neighbours_in_r²SCAN": "1 Ge at 1.70 Å and 1 Y at 2.11 Å", "Bader_charge_in_r²SCAN_e": -1.29, "against": "the line of O in the perfect crystal", "shift_eV": {"r²SCAN": -2.21, "HSE06": -2.27, "PBEsol": -2.12}, "agreement_between_methods": "The three methods agree on the sign. They span 0.15 eV, or 7% of their mean size.", "parts_in_r²SCAN_eV": {"initial_state": -2.11, "screening": -0.1}, "alignment_and_images_included_in_r²SCAN_eV": -0.5, "reference_sites_in_r²SCAN": [{"neighbours": "2 Ge at 1.75 to 1.76 Å", "Bader_charge_e": -1.26}]}, {"line": "Ge 2p", "atom": "Ge11", "which": "of the Ge at and around the defect, the one with the largest initial-state shift, which is on or near a site of its own, 3.4 Å from the nearest part of the defect", "neighbours_in_r²SCAN": "4 O at 1.70 to 1.78 Å", "Bader_charge_in_r²SCAN_e": 2.48, "against": "the line of Ge in the perfect crystal", "shift_eV": {"r²SCAN": -1.1, "HSE06": -1.12, "PBEsol": -1.06}, "agreement_between_methods": "The three methods agree on the sign. They span 0.06 eV, or 5% of their mean size.", "parts_in_r²SCAN_eV": {"initial_state": -1.08, "screening": -0.02}, "alignment_and_images_included_in_r²SCAN_eV": -0.48, "reference_sites_in_r²SCAN": [{"neighbours": "4 O at 1.75 to 1.76 Å", "Bader_charge_e": 2.52}]}], "structure_in_r²SCAN": {"shape": "One Y lies on a 4-fold site of Ge, with 4 O at 2.11 to 2.12 Å.", "largest_force_eV_per_Å": 0.02, "triplet_above_the_closed_shell_at_this_structure_and_k_point_eV": 4.14, "nearest_and_most_shifted_atoms": {"columns": "atom, x, y and z (Å from the defect's middle), Bader charge (e), and initial-state shift (eV; Ge 2p and O 1s) from its own site in the perfect crystal, or for one of the defect's own atoms from its reference", "rows": ["Y1 0.000 0.000 0.000 +2.23 –", "O2 -0.809 1.844 0.617 -1.31 -2.04", "O3 2.002 0.213 -0.620 -1.31 -2.03", "O4 -0.983 -0.963 -1.602 -1.29 -2.11", "O5 -0.351 -1.294 1.636 -1.29 -2.08", "O6 -0.783 2.138 -2.340 -1.26 -0.37", "O7 2.239 0.377 2.351 -1.27 -0.35", "Ge8 -1.828 1.988 1.981 +2.47 -1.01", "Ge9 2.642 -0.609 -1.974 +2.47 -1.02", "Ge10 0.682 -2.591 2.018 +2.48 -1.06", "Ge11 -2.619 -0.694 -1.981 +2.48 -1.08", "O12 1.697 -2.928 0.595 -1.27 -0.70", "O13 -3.411 0.020 -0.558 -1.27 -0.72", "O14 -2.768 0.547 2.384 -1.26 -0.60", "O15 1.884 -2.158 -2.362 -1.26 -0.61", "O16 2.230 2.994 1.371 -1.27 -0.44"]}, "primitive_cell_Å": ["4.9873 0.0000 0.0000", "-2.4936 4.3191 0.0000", "0.0000 0.0000 5.6746"], "supercell_matrix": [[0, 1, -2], [2, -1, 0], [-3, -2, 0]], "nearest_image_Å": 12.4}, "run_times": ["r²SCAN relaxation in VASP, with core levels and a triplet's single point (126 atoms): 1,363 s on 16 vCPUs (Intel Xeon).", "r²SCAN relaxation of the perfect cell in VASP, with core levels (126 atoms): 855 s on 16 vCPUs (AMD EPYC).", "r²SCAN single point in VASP, and its Bader charges in critic2, 2 runs (126 atoms): 417 to 512 s each on 16 vCPUs (AMD EPYC, Intel Xeon).", "r²SCAN single points without a core hole and with each, in VASP, from a semilocal warm-up, 3 runs (126 atoms): 599 to 1,251 s each on 16 vCPUs (AMD EPYC).", "HSE06 single point without a core hole, in VASP, from a semilocal warm-up, 2 runs (126 atoms): 1,327 to 1,866 s each on 16 vCPUs (AMD EPYC).", "HSE06 single point with a core hole, in VASP, from a semilocal warm-up, 4 runs (126 atoms): 1,235 to 1,801 s each on 16 vCPUs (AMD EPYC, Intel Xeon).", "PBEsol single points without a core hole and with each, in VASP, from a semilocal warm-up, 3 runs (126 atoms): 282 to 428 s each on 16 vCPUs (AMD EPYC).", "PBEsol single point without a core hole, in VASP, from a semilocal warm-up (126 atoms): 123 s on 16 vCPUs (AMD EPYC)."]}